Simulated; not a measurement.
{"formula": "CsLa(SO4)2", "space_group": "P-3", "property": "refractive index and optical absorption", "method": {"name": "r²SCAN by independent particles, moved to HSE06's gap, without excitons, local fields, phonons or spin–orbit coupling", "program": "dft", "known_error": "In our tests on 54 crystals with direct gaps over 1.2 eV, it missed the refractive index measured below the gap by 3% on average, while Abbe numbers were about a quarter too high, and absorption near the edge was often only half the measured."}, "notes": ["r²SCAN misplaces the f levels of La, so the transitions from or to them are unreliable.", "The onsets share the error of HSE06's gap. In our tests on 19 crystals other than halides to which it gave over 6 eV, HSE06 missed the measured gap, mostly an edge of absorption, by 0.65 eV on average, and was usually too narrow.", "The remaining notes are on the crystal's structure and ground state.", "The gap in r²SCAN is typically 20 to 30% too narrow, by our tests."], "caution": "Some of these results are doubtful; see the notes after them.", "structure": {"cell": {"a": 5.404, "c": 8.948}, "sites": [["Cs", "1a", 0, 0, 0], ["La", "1b", 0, 0, 0.5], ["S", "2d", "1/3", "2/3", 0.2729], ["O", "2d", "1/3", "2/3", 0.111], ["O", "6g", 0.1035, 0.388, 0.3326]], "relaxed_in": "r²SCAN", "starting_structure": "a calculated one from the Alexandria database"}, "values": {"refractive_index_at_long_wavelengths": 1.54, "electronic_permittivity": 2.36, "refractive_index_at_589_nm": 1.55, "refractive_index_at_589_nm_by_polarisation": {"across c": 1.54, "along c": 1.56}, "birefringence_at_long_wavelengths": 0.018, "birefringence_at_589_nm": 0.018, "abbe_number": 75, "onset_of_direct_absorption_at_1_per_μm_eV": 7.41, "onset_above_band_gap_eV": 0.12, "onset_of_direct_absorption_at_10_per_μm_eV": 7.56, "direct_absorption_at_589_nm_per_μm": 0, "efficiency_of_an_ideal_solar_cell_0.5_μm_thick_by_direct_absorption_percent": 0.0}, "ground_state": {"method": "r²SCAN", "program": "dft", "energy_above_hull_meV_per_atom": 55, "magnetic_order": "none"}, "notes_on_the_results": {"notes": ["Every transition is moved up by 1.92 eV, which makes the least direct gap 7.28 eV, as in HSE06. That is also its band gap.", "The transition across r²SCAN's least direct gap, at Γ, is forbidden or nearly so: its Kane energy 2|p|²/m is under 0.01 eV. The first transition at that point whose mean Kane energy is 1 eV or more lies 1.17 eV higher.", "Up to 14 eV, the mean ε₂, smoothed by 0.1 eV, has peaks of 0.79 at 7.7 eV, 1.0 at 9.0 eV, 2.7 at 11.1 eV and 2.9 at 12.5 eV.", "Spin–orbit coupling, which is left out, narrows the band gap by 0.08 eV, and may move the onsets by as much.", "The remaining notes are on the crystal's structure and ground state.", "The crystal lies 55 meV per atom above another structure of this formula, a measured one (COD 2106082) in space group P2_1/c."]}, "run_times": {"this_property": ["HSE06 single point (12 atoms, 24 k-points): 8 s on 16 vCPUs (Intel Xeon).", "r²SCAN single point with independent-particle optics (12 atoms, 81 k-points, 97 bands, k·p interpolation between the k-points): 17 s on 4 vCPUs (AMD EPYC).", "r²SCAN single point with independent-particle optics (12 atoms, 81 k-points, 1 k-point for the optics, 39 empty bands): 6 s on 4 vCPUs (AMD EPYC).", "Together these used 3.7 vCPU-minutes."]}}